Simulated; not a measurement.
{"property": "adsorption energy", "adsorbate": "Ru(EtCp)2", "adsorbate_name": "bis(ethylcyclopentadienyl)ruthenium", "adsorbate_formula": "C14H18Ru", "surface": "bare monoclinic ZrO₂(-111)", "series": ["Adsorption of compounds of Ru on bare monoclinic ZrO₂(-111), changing the ligands", "Adsorption of Ru(EtCp)2 on bare oxides, changing the oxide", "Adsorption of Ru(EtCp)2 on monoclinic ZrO₂(-111), changing how the surface is ended"], "definition": "The energy of the slab with one adsorbate, less those of the relaxed clean slab and the free adsorbate, so that a negative one means binding. It has no zero-point, thermal or spin–orbit term.", "method": "Plane-wave PAW DFT, with a dipole correction and Gaussian smearing of 0.01 eV, extrapolated to none. r²SCAN+rVV10 relaxed the slabs at a cutoff of 570 eV with the Γ point. rev-vdW-DF2, RPBE-D3, HSE06-D3 and ωB97M-V are self-consistent single points on those structures, at 510 eV (570 for ωB97M-V). D3 is the dftd3 library's, with zero damping for RPBE and Becke–Johnson damping for HSE06. The free adsorbate is in a box, at Γ, relaxed from a conformer that the learned potential OrbMol chose. The DFT code's cutoffs are the middle of a smooth edge, and its single points have its search for lower electronic states. The slab's runs have no spin, and that with the adsorbate was tested for a magnetic state.", "slab": "The slab was cut from the bulk crystal, with 3 trilayers, of which the lowest is held. Its back is bare and relaxed. Its cell has 72 O and 36 Zr, and one adsorbate on one side, which is 0.75 per nm².", "search": "The learned potential PET-MAD with D3 and another learned potential proposed poses from 240 starts and 48 further moves. DFT took a few steps in 14 trials, and went on to relax 4. The search was for the whole molecule, and didn't look for its reactions, whose products may lie much lower. A further search with PET-MAD, from 80 more starts, let the molecule's ligands slip on its metal, and DFT's trials include its best whole poses. Starts were put in contact, so a barrier may lie between the gas and a structure here.", "known_errors": "Against 25 measured energies of small molecules on bare MgO, TiO₂ and ZnO, r²SCAN+rVV10 passed our check. It missed them by 0.12 eV on average (20% of their mean), always binding too strongly, and changes between like cases by 0.08 eV (23%). The other methods' errors in the energies were 9% in rev-vdW-DF2, 17% in RPBE-D3, 24% in HSE06-D3 and 19% in ωB97M-V. None of those adsorbates had Ru, so this case counts as unchecked. In 76 adsorptions of molecules on silicon and, less often, its oxide and nitride, mostly weak ones, the mean differences from our values corrected to CCSD(T) were 8% (0.05 eV) for r²SCAN+rVV10, 10% for rev-vdW-DF2, 12% for ωB97M-V, 15% for RPBE-D3 and 17% for HSE06-D3. In 70 random cases, two searches that were at least as thorough as this one differed by over 0.05 eV in five (by up to 1.2 eV, or about 50%), and in a sixth only one of them found a minimum with the molecule whole. So a lower structure is missed in a few per cent or more. In 25 cases, 1.3 to 2 times the area moved the energy by 0.02 eV on average (1%), and 0.19 at most. In 27 cases on nine crystalline faces, a slab half as thick again moved it by 0.01 eV on average (1%) and 0.08 at most, but on rutile TiO₂(110) the thickness moved it by up to 0.3 eV (12%).", "adsorption_energy_eV": {"r²SCAN+rVV10": -1.24, "rev-vdW-DF2": -0.97, "RPBE-D3": -1.05, "HSE06-D3": -1.46, "ωB97M-V": -1.34}, "agreement": "The 5 functionals agree on the sign. They span 0.49 eV, or 40% of r²SCAN+rVV10's value.", "log10_of_the_desorption_rate_per_s": {"about": "Only an estimate, which takes the binding energy for the barrier. Its prefactor of 1e16 per second is assumed, and could be off by two or three powers of ten. Each 0.1 eV of error in the energy is about another, and r²SCAN+rVV10 mostly binds too strongly, so the true rate is probably higher, and may lie outside the range. A reaction may come first.", "150 °C": {"r²SCAN+rVV10": 1, "range_over_the_functionals": [-1, 4]}, "300 °C": {"r²SCAN+rVV10": 5, "range_over_the_functionals": [3, 7]}}, "in_r²SCAN+rVV10": {"geometry": {"about": "A bond here is a distance within 0.4 Å of the sum of two covalent radii, or 0.3 Å with H.", "binding": "1 of its C is bonded to 1 Zr of the surface.", "bonds_to_the_surface": {"adsorbate C (which had bonds to 2 C, 1 H and 1 Ru) to surface Zr (which had bonds to 6 O)": {"ang": [2.8], "bond_index_ICOBI": [0.09]}}, "height_of_its_lowest_C_over_the_outermost_O_ang": 1.36, "its_most_changed_bonds_free_and_adsorbed_ang": {"Ru–C": [[2.181, 2.148], [2.178, 2.208], [2.177, 2.158], [2.188, 2.169]], "C–C": [[1.428, 1.441], [1.427, 1.439], [1.523, 1.53], [1.432, 1.435]]}, "largest_move_in_the_slab_but_for_H_ang": {"O": 0.16}, "shortest_distance_to_its_periodic_images_ang": 3.92}, "parts_of_the_energy_eV": {"straining_the_slab": 0.15, "straining_the_adsorbate": 0.1, "between_its_periodic_images_without_the_slab": -0.02, "joining_the_two_in_those_shapes": -1.47}, "rVV10's_term_within_the_whole_eV": -0.72, "bader_charges_e": {"net_on_the_adsorbate's_atoms": 0.04, "at_its_closest_bonds_before_and_after": {"adsorbate C (which had bonds to 2 C, 1 H and 1 Ru)": [-0.11, -0.25], "surface Zr (which had bonds to 6 O)": [2.65, 2.65]}}, "dipole_of_the_free_adsorbate_debye": 0.55, "shift_of_the_vacuum_level_on_adsorption_eV": -0.76, "other_relaxed_structures": [{"binding": "Its C is near enough to the surface's Zr for a long or partial bond.", "closest_bonds": ["adsorbate C (which had bonds to 2 C, 1 H and 1 Ru) to surface Zr (which had bonds to 6 O), 2.93 Å"], "energy_from_the_same_zero_eV": -1.22}], "structure": {"about": "In Å, from the slab's nearest atom, with z along the outward normal.", "cell_ang": [[11.97, 0.0, 0.0], [-4.981, 11.115, 0.0], [0.0, 0.0, 33.0]], "adsorbate": ["Ru 1.75 0.84 4.57", "C 3.62 1.34 3.50", "C 3.45 -0.08 3.53", "C 4.44 -1.06 4.07", "C 5.25 -1.72 2.96", "C 2.23 -0.39 2.86", "C 1.64 0.85 2.42", "C 2.50 1.93 2.83", "H 4.45 1.88 3.93", "H 5.11 -0.54 4.76", "H 3.92 -1.83 4.65", "H 4.59 -2.39 2.39", "H 6.05 -2.35 3.35", "H 5.70 -0.96 2.31", "H 1.81 -1.37 2.67", "H 0.66 0.96 2.00", "H 2.32 2.98 2.66", "C -0.16 1.39 5.45", "C 0.07 -0.02 5.64", "C -0.79 -1.14 5.16", "C -1.44 -0.91 3.79", "C 1.26 -0.14 6.43", "C 1.76 1.16 6.72", "C 0.88 2.11 6.12", "H -0.97 1.83 4.89", "H -0.18 -2.05 5.12", "H -1.57 -1.33 5.90", "H -0.67 -0.77 3.03", "H -2.09 -0.03 3.79", "H -2.05 -1.77 3.51", "H 1.70 -1.08 6.75", "H 2.64 1.39 7.30", "H 0.98 3.19 6.14"], "nearest_atoms_of_the_slab": ["O 0.00 0.00 0.00", "O 3.24 -3.49 0.61", "O 0.28 -2.53 1.06", "Zr 4.45 -1.92 -0.10", "O 0.79 2.36 -0.16", "O 6.59 1.13 1.06", "O 6.49 -1.35 -0.15", "Zr 1.98 0.55 -0.34", "O 3.91 3.95 0.60", "O 0.94 4.83 1.05", "O 3.93 0.12 0.40", "O 5.71 -3.70 0.15", "Zr -1.23 1.78 -0.15", "Zr -1.26 -1.67 0.14", "O -2.42 0.24 0.61", "Zr 2.03 4.02 -0.40", "O -2.50 -3.57 0.53", "Zr 7.69 0.32 -0.39", "O 2.38 -1.47 -0.88", "Zr 1.37 -3.39 -0.38", "Zr 5.07 2.03 0.15", "Zr 4.40 -5.38 0.15"]}}, "orbital_levels_from_the_vacuum_eV": {"about": "A thin slab's edges differ from a thick crystal's, and may be those of either face. An empty level within 1.2 eV of the vacuum is left out.", "r²SCAN+rVV10": {"clean_slab_over_the_whole_zone": {"highest_filled": -6.85, "lowest_empty": -2.74}, "free_adsorbate": {"highest_filled": -4.68}, "with_the_adsorbate_on_the_mesh": {"highest_filled": -4.96, "lowest_empty": -1.96, "shares_of_those_on_the_adsorbate": [0.99, 0.01]}}, "HSE06": {"clean_slab_over_the_whole_zone": {"highest_filled": -7.54, "lowest_empty": -2.34}, "free_adsorbate": {"highest_filled": -5.44}, "with_the_adsorbate_on_the_mesh": {"highest_filled": -5.74, "lowest_empty": -1.6, "shares_of_those_on_the_adsorbate": [1.0, 0.01]}}}, "runs_below": "They are those on the slab with its adsorbate, and any that ran out of memory. The references' had like inputs, and are left out with their warnings. The first steps were stopped after six on purpose, which the DFT code can call a failure.", "run_times": ["run in the DFT code that needed more memory, 3 runs: 72 to 245 s each on 8 vCPUs (AMD EPYC).", "relaxations with a learned potential, and not DFT (141 atoms): 60 s on one shared H100.", "search for poses with the learned potential PET-MAD-S 1.6.0 and D3, 2 runs (141 atoms): 1,443 to 2,431 s each on 16 vCPUs (AMD EPYC).", "r²SCAN+rVV10 first steps from several poses in the DFT code, 4 runs (141 atoms): 340 to 1,264 s each on 8 vCPUs (AMD EPYC, Intel Xeon).", "r²SCAN+rVV10 relaxation, 6 runs (141 atoms): 352 to 717 s each on 8 vCPUs (AMD EPYC, Intel Xeon).", "r²SCAN+rVV10 single point, 2 runs (141 atoms): 211 to 342 s each on 16 vCPUs (AMD EPYC).", "rev-vdW-DF2 and RPBE single points (141 atoms): 75 s on 8 vCPUs (AMD EPYC).", "HSE06 single point (141 atoms): 16 s on one H200.", "ωB97M-V single point (141 atoms): 46 s on one H200."]}